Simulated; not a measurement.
{"material": "amorphous SiO₂/largely crystalline HfO₂ with an oxide layer of Al", "family": "dipole layers between amorphous silica and largely crystalline hafnia", "design": {"dopant": "Al", "codopant": null, "share": 50}, "added_cations_1e14_per_cm2": {"Al": 7.26}, "method": "Learned potentials made this structure. NEP89 quenched the two films, and PET-MAD relaxed them, and then, with every mass set to 25 u, melted the middle of the stack at 5000 K, held it at 3200 K for 4.5 ps, cooled it to 1400 K in 9 ps and then to 100 K, and relaxed it. r²SCAN at 500 eV (PAW, Γ point, dipole correction) then relaxed it for up to 12 steps, towards 0.12 eV/Å. Atoms tagged 0 stayed where the potentials put them, and those tagged 2 moved as one body. The undoped stacks' and crystalline oxides' values were calculated beforehand in the DFT code, with the same PAW files. A threshold shift is the vacuum step of a blank, which is the same stack with a layer of HfO₂, less this stack's.", "check_against_measurements": "This method missed its check: for six elements, differences between mean shifts were 0.32 V off, where 0.25 was allowed and predicting no change gives 0.44. That supports a large change's direction, and not its size. The other quantities are unchecked. Measured with Al alone, in other stacks: +40 mV for each 10¹⁴/cm² (Suarez-Segovia et al., IEEE Electron Device Letters), and +0.12 V for 0.56 nm of its oxide (Zheng et al., IEEE Transactions on Electron Devices, 2022).", "limits": "There is no silicon channel, gate metal or fixed charge, and the layer was put at the interface by hand. The potentials have no explicit long-range electrostatics. PET-MAD's energies favour large dipoles more than r²SCAN's do, so it probably exaggerates differences between layers. The slab's free faces can set its gap. The melt's height is fixed by an assumed volume for each oxide, which the added thickness mostly repeats.", "note": "This is one small glass. Its step scatters from glass to glass by 0.6 to 1.2 V, depending on the layer, so only the mean of many is a prediction. A state's shares are as the DFT code divides it among the atoms, and another division would give other shares.", "zero_of_the_shifts": "The blank only adds HfO₂ to HfO₂, which should shift nothing, yet its vacuum step lies 0.26 ± 0.05 V from that of the stack with no layer, for an unknown cause. So the zero of these shifts is unsure by about that much, and those from the blank were mostly more negative than the measured ones.", "threshold_shift_of_all_cells_V": {"mean": 0.183, "standard_error": 0.08, "cells": 128, "mean_from_the_stack_with_no_layer": 0.448}, "r2SCAN": {"vacuum_step_hafnia_less_silica_eV": -1.349, "slab_gap_eV": 4.095, "highest_filled_state_shares": {"O": 0.95, "Si": 0.03, "Hf": 0.01, "Al": 0.01}, "lowest_empty_state_shares": {"O": 0.43, "Si": 0.0, "Hf": 0.56, "Al": 0.0}, "threshold_shift_V": 0.381, "largest_force_left_eV_per_angstrom": 0.097, "dopants": {"Al": {"effective_coordination_number": 4.08, "oxygen_bond_angstrom": 1.796, "share_of_its_oxygens_on_Si": 0.19, "share_of_its_oxygens_on_Hf": 0.77}}, "Si_O_Si_bridges": 43, "oxygens_on_one_Si": 9, "O_O_bonds": 0}, "structure_from_the_learned_potentials": {"cell_angstrom": [10.5, 10.5, 29.0], "elements": "O O O Si O O Si O O Si Si Si O O Si Si O Si O Si O Si Si Si O O Si O Si O O O Si Si O O Si O O Si O O Si O O O O O O O O O O Si O Si Si O O Si O O O O O O O O Si O O O O Hf Hf O O O O O O O O Hf Hf O O Hf O O O Hf O O O O Hf Hf O O O O Hf O Hf O O O Hf O Hf Hf O O O O O Hf Hf Hf O O O Hf Hf O O Hf O Hf O O O Hf O Hf O O O O Hf O Hf O O Al O O Al O Al O O O Al Al Al O Al Al O O O O", "tags": "01101111001111000100001000001101110101111011110100001100111001111000101021211221222121121211111111222211122221221211122112212211122222112112221111111111111111111111", "positions_angstrom": [[9.99, 1.163, 5.617], [7.161, 1.062, 11.066], [4.165, 8.785, 13.627], [6.334, 0.602, 7.407], [10.395, 8.282, 9.527], [0.836, 5.628, 13.396], [9.047, 3.527, 11.405], [0.582, 9.826, 11.502], [8.33, 4.993, 8.11], [7.31, 4.896, 9.374], [0.108, 1.826, 9.533], [4.441, 8.703, 10.154], [8.436, 9.267, 10.861], [10.388, 3.052, 10.567], [10.016, 8.405, 7.998], [2.273, 7.023, 7.227], [2.165, 5.665, 6.329], [6.088, 6.227, 11.597], [5.89, 4.426, 8.693], [10.462, 2.546, 6.406], [2.137, 4.033, 8.399], [7.879, 7.685, 6.184], [4.322, 3.637, 11.477], [8.198, 4.75, 6.493], [9.816, 9.944, 7.497], [5.176, 10.099, 6.855], [4.969, 8.501, 7.077], [7.59, 0.715, 6.389], [5.614, 0.892, 11.45], [6.989, 6.239, 10.242], [8.616, 7.689, 7.621], [4.873, 2.216, 10.874], [1.013, 6.462, 12.057], [9.98, 8.736, 11.011], [2.608, 6.528, 8.752], [7.869, 3.693, 10.281], [9.007, 10.452, 6.172], [2.349, 7.383, 12.253], [3.426, 4.49, 10.471], [7.985, 0.134, 10.066], [2.79, 0.66, 12.128], [3.49, 7.952, 6.633], [3.802, 7.403, 12.936], [10.204, 7.463, 11.96], [9.368, 0.828, 9.743], [5.729, 0.905, 13.081], [8.546, 9.016, 5.42], [8.699, 2.469, 12.568], [6.987, 0.029, 8.772], [0.841, 7.789, 7.276], [8.214, 6.169, 5.65], [1.482, 3.083, 6.046], [4.74, 7.386, 11.288], [2.66, 1.82, 13.294], [6.249, 7.796, 6.339], [5.566, 3.624, 7.294], [2.275, 5.16, 9.586], [6.721, 6.812, 12.912], [1.517, 1.053, 9.821], [2.477, 4.132, 6.814], [10.492, 2.224, 7.989], [9.114, 4.941, 12.132], [5.229, 9.946, 10.823], [2.908, 9.264, 10.208], [4.23, 6.075, 13.694], [5.664, 2.043, 7.607], [4.088, 3.887, 6.666], [4.992, 8.235, 8.666], [1.966, 10.436, 10.924], [6.736, 4.058, 6.246], [1.144, 5.628, 10.647], [9.41, 3.754, 6.063], [3.553, 0.455, 21.566], [8.614, 0.432, 19.387], [2.141, 5.711, 22.051], [2.235, 3.9, 17.995], [1.77, 0.342, 18.16], [8.762, 2.213, 23.53], [8.764, 9.209, 23.532], [2.299, 2.237, 19.964], [1.026, 0.462, 21.766], [6.277, 3.963, 21.766], [0.704, 9.212, 23.578], [3.216, 2.439, 16.362], [10.058, 0.461, 23.158], [7.645, 9.165, 19.996], [8.034, 6.877, 17.609], [2.142, 9.211, 22.051], [9.658, 4.006, 14.988], [8.763, 5.713, 23.533], [10.028, 9.227, 18.956], [8.489, 3.815, 19.412], [7.414, 2.145, 19.864], [6.579, 1.086, 15.52], [7.734, 5.68, 19.978], [6.338, 3.788, 14.214], [3.809, 7.623, 19.391], [7.254, 2.154, 13.899], [8.805, 7.456, 21.573], [3.512, 9.209, 23.524], [8.806, 0.457, 21.575], [0.703, 2.212, 23.579], [1.204, 5.77, 18.21], [2.371, 9.2, 19.982], [8.754, 7.494, 19.414], [6.278, 0.464, 21.765], [3.552, 3.959, 21.568], [1.024, 3.961, 21.763], [4.805, 7.461, 23.152], [10.128, 4.126, 18.124], [7.393, 9.212, 22.058], [2.14, 2.212, 22.05], [4.658, 9.92, 16.678], [5.951, 2.212, 23.579], [5.496, 7.547, 18.176], [6.11, 6.04, 15.804], [9.952, 2.132, 19.85], [4.805, 0.46, 23.151], [10.058, 3.961, 23.157], [0.676, 2.275, 18.336], [4.149, 2.082, 18.213], [1.027, 7.461, 21.765], [6.278, 7.463, 21.767], [3.721, 3.944, 19.379], [4.805, 3.961, 23.152], [5.952, 5.711, 23.58], [9.355, 1.282, 17.627], [5.237, 10.06, 14.818], [4.783, 9.573, 19.341], [7.392, 2.213, 22.057], [3.51, 2.21, 23.521], [3.512, 5.713, 23.522], [0.705, 5.71, 23.577], [10.057, 7.461, 23.157], [7.338, 10.285, 17.744], [9.038, 5.332, 16.511], [3.554, 7.457, 21.566], [5.075, 5.074, 18.63], [2.718, 5.753, 19.837], [8.802, 3.96, 21.575], [7.392, 5.712, 22.059], [5.952, 9.214, 23.579], [3.409, 0.546, 19.39], [7.556, 4.388, 17.656], [8.989, 1.418, 15.019], [9.668, 5.3, 13.721], [6.704, 8.778, 14.997], [1.131, 2.149, 13.608], [8.081, 0.8, 16.442], [2.214, 7.691, 18.076], [1.23, 9.158, 18.6], [0.269, 6.24, 16.605], [5.529, 4.705, 11.746], [8.642, 6.346, 14.757], [6.357, 5.948, 17.66], [7.043, 7.115, 14.623], [10.48, 2.41, 14.891], [1.154, 2.312, 16.268], [5.817, 9.327, 17.871], [5.106, 4.937, 14.778], [3.474, 3.16, 12.778], [10.433, 6.46, 19.475], [3.946, 4.034, 15.724], [3.439, 1.296, 14.678]]}, "structure_after_r2SCAN": {"cell_angstrom": [10.5, 10.5, 29.0], "elements": "O O O Si O O Si O O Si Si Si O O Si Si O Si O Si O Si Si Si O O Si O Si O O O Si Si O O Si O O Si O O Si O O O O O O O O O O Si O Si Si O O Si O O O O O O O O Si O O O O Hf Hf O O O O O O O O Hf Hf O O Hf O O O Hf O O O O Hf Hf O O O O Hf O Hf O O O Hf O Hf Hf O O O O O Hf Hf Hf O O O Hf Hf O O Hf O Hf O O O Hf O Hf O O O O Hf O Hf O O Al O O Al O Al O O O Al Al Al O Al Al O O O O", "tags": "01101111001111000100001000001101110101111011110100001100111001111000101021211221222121121211111111222211122221221211122112212211122222112112221111111111111111111111", "positions_angstrom": [[9.99, 1.163, 5.617], [7.117, 1.066, 11.081], [4.108, 8.768, 13.569], [6.334, 0.602, 7.407], [10.379, 8.303, 9.53], [0.788, 5.629, 13.37], [9.045, 3.534, 11.375], [0.562, 9.828, 11.509], [8.33, 4.993, 8.11], [7.31, 4.896, 9.374], [0.092, 1.825, 9.529], [4.406, 8.693, 10.131], [8.414, 9.287, 10.877], [10.392, 3.066, 10.545], [10.016, 8.405, 7.998], [2.273, 7.023, 7.227], [2.165, 5.665, 6.329], [6.05, 6.226, 11.552], [5.89, 4.426, 8.693], [10.462, 2.546, 6.406], [2.137, 4.033, 8.399], [7.879, 7.685, 6.184], [4.296, 3.634, 11.436], [8.198, 4.75, 6.493], [9.816, 9.944, 7.497], [5.176, 10.099, 6.855], [4.969, 8.501, 7.077], [7.59, 0.715, 6.389], [5.551, 0.889, 11.405], [6.984, 6.248, 10.222], [8.616, 7.689, 7.621], [4.835, 2.22, 10.805], [0.963, 6.451, 12.023], [9.953, 8.747, 11.013], [2.608, 6.528, 8.752], [7.857, 3.674, 10.26], [9.007, 10.452, 6.172], [2.304, 7.364, 12.195], [3.381, 4.519, 10.483], [7.961, 0.149, 10.079], [2.784, 0.643, 12.082], [3.49, 7.952, 6.633], [3.749, 7.383, 12.885], [10.164, 7.466, 11.949], [9.34, 0.851, 9.757], [5.63, 0.899, 13.032], [8.546, 9.016, 5.42], [8.717, 2.482, 12.546], [6.987, 0.029, 8.772], [0.841, 7.789, 7.276], [8.214, 6.169, 5.65], [1.482, 3.083, 6.046], [4.697, 7.373, 11.248], [2.616, 1.809, 13.233], [6.249, 7.796, 6.339], [5.566, 3.624, 7.294], [2.242, 5.167, 9.577], [6.656, 6.83, 12.866], [1.491, 1.032, 9.797], [2.477, 4.132, 6.814], [10.492, 2.224, 7.989], [9.092, 4.967, 12.066], [5.196, 9.941, 10.78], [2.873, 9.249, 10.177], [4.177, 6.048, 13.624], [5.664, 2.043, 7.607], [4.088, 3.887, 6.666], [4.992, 8.235, 8.666], [1.938, 10.419, 10.896], [6.736, 4.058, 6.246], [1.081, 5.629, 10.605], [9.41, 3.754, 6.063], [3.409, 0.434, 21.447], [8.49, 0.398, 19.274], [1.996, 5.69, 21.932], [2.118, 3.878, 17.869], [1.637, 0.302, 18.039], [8.617, 2.192, 23.412], [8.619, 9.188, 23.413], [2.167, 2.205, 19.842], [0.881, 0.441, 21.647], [6.132, 3.942, 21.647], [0.559, 9.191, 23.459], [3.096, 2.461, 16.286], [9.913, 0.44, 23.039], [7.498, 9.134, 19.871], [7.916, 6.855, 17.511], [1.997, 9.19, 21.932], [9.578, 3.989, 14.904], [8.618, 5.692, 23.414], [9.905, 9.187, 18.864], [8.364, 3.787, 19.298], [7.286, 2.123, 19.75], [6.505, 1.08, 15.433], [7.579, 5.661, 19.858], [6.282, 3.755, 14.135], [3.663, 7.597, 19.282], [7.201, 2.124, 13.807], [8.66, 7.435, 21.454], [3.367, 9.188, 23.405], [8.661, 0.436, 21.456], [0.558, 2.191, 23.46], [1.068, 5.738, 18.102], [2.231, 9.172, 19.86], [8.632, 7.463, 19.31], [6.133, 0.443, 21.646], [3.408, 3.938, 21.449], [0.88, 3.94, 21.644], [4.66, 7.44, 23.034], [10.005, 4.095, 18.011], [7.249, 9.191, 21.94], [1.995, 2.191, 21.932], [4.566, 9.891, 16.614], [5.806, 2.191, 23.46], [5.372, 7.512, 18.101], [6.04, 6.023, 15.722], [9.825, 2.105, 19.732], [4.66, 0.439, 23.032], [9.913, 3.94, 23.038], [0.545, 2.239, 18.211], [4.028, 2.056, 18.109], [0.882, 7.44, 21.646], [6.134, 7.442, 21.649], [3.592, 3.916, 19.271], [4.66, 3.94, 23.033], [5.807, 5.69, 23.461], [9.252, 1.229, 17.518], [5.161, 10.046, 14.765], [4.648, 9.539, 19.261], [7.247, 2.192, 21.939], [3.366, 2.188, 23.402], [3.367, 5.692, 23.404], [0.56, 5.689, 23.458], [9.913, 7.44, 23.038], [7.233, 10.252, 17.639], [8.916, 5.303, 16.419], [3.41, 7.436, 21.447], [4.953, 5.026, 18.525], [2.589, 5.732, 19.718], [8.658, 3.939, 21.456], [7.248, 5.691, 21.941], [5.807, 9.193, 23.46], [3.274, 0.513, 19.267], [7.432, 4.359, 17.558], [8.918, 1.372, 14.926], [9.615, 5.304, 13.666], [6.65, 8.789, 14.941], [1.081, 2.148, 13.495], [7.994, 0.752, 16.336], [2.077, 7.659, 17.961], [1.1, 9.125, 18.47], [0.132, 6.241, 16.514], [5.51, 4.696, 11.693], [8.568, 6.345, 14.675], [6.246, 5.917, 17.587], [6.975, 7.124, 14.568], [10.391, 2.386, 14.753], [1.034, 2.29, 16.153], [5.714, 9.292, 17.816], [5.055, 4.908, 14.697], [3.46, 3.138, 12.738], [10.297, 6.393, 19.385], [3.881, 4.017, 15.631], [3.355, 1.282, 14.629]]}, "run_times": ["melt and quench of 2 cells with the learned potential PET-MAD, 64 runs (164 atoms): 2,243 to 5,578 s each on 4 vCPUs (AMD EPYC, Intel Xeon).", "r²SCAN relaxation, 128 runs (164 atoms): 92 to 671 s each on 16 vCPUs (AMD EPYC, Intel Xeon).", "HSE06 single point, 4 runs (164 atoms): 344 to 856 s each on 16 vCPUs (AMD EPYC, Intel Xeon)."]}